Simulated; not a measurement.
{"formula": "Sr3Al3Ge2SbO14", "space_group": "P321", "property": "point defect", "of": {"defect": "O vacancy", "site": ["O", "2d", "1/3", "2/3", 0.8167]}, "method": {"name": "DD-RSH-CAM supercell at one k-point, with the atoms held where r²SCAN left them after a search in PBEsol, and corrected for its size", "program": "Our DFT code for the hybrid's energies, with VASP 6.6.1 for the search and the defect's orbitals, our DFT code for the band gap and the permittivities, and pydefect 0.10.1 for the correction", "known_error": "Seven anion vacancies' levels were 0.2 eV from measured ones on average. Those checks against measurement, and any on this hybrid's levels in the notes, took its energies from VASP, and weren't repeated with our DFT code's, which are used here."}, "notes": ["Only the nearest neighbours are listed, so longer bonds may be left out.", "In our tests on nine oxides of Zn, Cd or main-group metals, DD-RSH-CAM's gap was always wider than the measured one, by 0.7 eV on average. So this gap may be too wide, and levels may lie nearer one edge or both than is given.", "The remaining notes are on the crystal's structure and ground state.", "The gap in r²SCAN is typically 20 to 30% too narrow, by our tests."], "caution": "Some of these results are doubtful; see the notes after them.", "values": {"host_band_gap_eV": 7.59, "stable_charges": [2, 0], "further_charges_may_be_stable": true, "transition_levels": [{"charges": "+2/0", "above_valence_band_eV": 4.02, "below_conduction_band_eV": 3.57}]}, "structure": {"cell": {"a": 8.311, "c": 5.051}, "sites": [["Sr", "3e", 0.4259, 0, 0], ["Al", "3f", 0.7512, 0, 0.5], ["Ge", "2d", "1/3", "2/3", 0.4771], ["Sb", "1a", 0, 0, 0], ["O", "2d", "1/3", "2/3", 0.8167], ["O", "6g", 0.0968, 0.2195, 0.7633], ["O", "6g", 0.1586, 0.6998, 0.334]], "relaxed_in": "r²SCAN", "starting_structure": "a calculated one from the Materials Cloud three-dimensional crystals database, as copied in the data set Massive Atomic Diversity"}, "ground_state": {"method": "r²SCAN", "program": "our DFT code", "energy_above_hull_meV_per_atom": 0, "magnetic_order": "none"}, "notes_on_the_results": {"notes": ["Charges from +2 to 0 were calculated, in a supercell of 69 atoms whose images lie 9.7 Å apart. There, at one mean-value k-point, away from Γ, VASP relaxed eight defect structures with PBEsol, and then, with r²SCAN, the best at each charge that the defect held. A relaxation stops, often at its first step in the second functional, once it is predicted to gain under 4 meV more in the first or 8 meV in the second, and that gain is counted. One that runs out of steps may have up to 50 meV left. The size correction (after Kumagai and Oba) uses a static permittivity of 9.5 to 12.5 by axis. Of three sites it is on the one that is lowest at a charge of +2, by 0.64 and 0.82 eV in PBEsol. Its other charges were started only there, and on another site its levels may differ.", "VASP then ran DD-RSH-CAM on three of the defect's structures and on the perfect cell, with the atoms held. Those are the states that were stable in r²SCAN or might become so, and the hybrid hasn't tested any other charge. The valence-band top is the perfect cell's highest level, moved by r²SCAN's step from its k-point to the true top, and the gap of 7.6 eV is DD-RSH-CAM's by our DFT code. These values leave out spin–orbit coupling, which hardly changes the ground state's gap. DD-RSH-CAM's share of exact exchange falls from 100% at short range to 33% at long range, which is the inverse of the crystal's electronic permittivity, and is half way between at 0.3 Å. Our DFT code then ran each of VASP's DD-RSH-CAM supercells again, with its own PAW files, starting from VASP's spins, and sought no other spin. The hybrid's energies and forces, the potentials for its size corrections and the perfect cell's levels are all our DFT code's. VASP's runs give only the shapes and heights of the defect's orbitals, which decide whether a state counts, and the atoms' shares of the spin.", "As the Fermi level rises through the gap, the defect's charge goes from +2 to 0. (+2/0) lies 4.02 eV above the valence-band top and 3.57 eV below the conduction-band bottom. It takes more than one electron at once (negative U), and there the charge +1 lies 0.43 eV higher. No negative state was found to be stable in the gap.", "Counting from the valence-band top, the study from r²SCAN's energies, in HSE06's gap of 5.5 eV, has (+2/0) at 2.21 eV. That puts (+2/0) 3.26 eV below HSE06's conduction-band bottom.", "At a charge of +2, one Ge atom nearby moves 1.1 Å away from the site, and then has 4 O at 1.73 to 1.87 Å. At a charge of 0, its nearest Ge (at first 1.72 Å away) moves about 0.25 Å inwards.", "At a charge of +1, DD-RSH-CAM leaves a force of 1.9 eV/Å, net of any in the perfect cell, on an atom of a localised state that misses being stable by 0.43 eV, so that state might gain up to some tenths of an eV by relaxing.", "No run was made at a negative charge, since the search stops where PBEsol shows no level of the defect's own for more electrons, so such a state isn't ruled out."]}, "run_times": {"this_property": ["Our DFT code, r²SCAN DFPT permittivity and Born charges with their ground state (23 atoms, 36 k-points, further k-points of its own for the field's response): 24 s on 16 vCPUs (AMD EPYC).", "Our DFT code, RPA@r²SCAN dielectric matrix at one q-point with its ground state (23 atoms, 2 k-points, 1,261 empty bands, 150 eV screening cutoff): 29 s on 16 vCPUs (AMD EPYC).", "Our DFT code, DD-RSH-CAM single point (23 atoms, 36 k-points): 61 s on 16 vCPUs (AMD EPYC).", "Our DFT code, DD-RSH-CAM's screened stand-in single point with band energies (23 atoms, 36 k-points, bands at 2 k-points): 92 s on 16 vCPUs (AMD EPYC).", "Our DFT code, r²SCAN single point (23 atoms, 36 k-points): 21 s on 4 vCPUs (Intel Xeon Platinum 8259CL).", "Our DFT code, HSE06 single point with band energies (23 atoms, 36 k-points, bands at 2 k-points): 74 s on 16 vCPUs (AMD EPYC).", "Our DFT code, r²SCAN single point with band energies (23 atoms, 72 k-points, bands at 4 k-points): 18 s on 4 vCPUs (AMD EPYC).", "Our DFT code, r²SCAN DFPT Γ-point phonons, permittivity and Born charges with their ground state (23 atoms, 36 k-points, further k-points of its own for the field's response): 71 s on 16 vCPUs (AMD EPYC).", "pydefect, finite-size charge corrections, 12 runs: 2 to 3 s each on 4 vCPUs (AMD EPYC), summing to 31 s.", "Our DFT code, DD-RSH-CAM single point of a supercell, 4 runs (1 k-point): from 2.9 min (69 atoms) to 14 min (68 atoms, spin-polarised) on 4 vCPUs (Intel Xeon), summing to 29 min.", "Its runs, timed or not, include those on the perfect crystal, and the semilocal search for the defect's structures."]}}